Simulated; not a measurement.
{"formula": "Mn3Co", "space_group": "P4/mmm", "property": "magnetic moments under pressure", "method": {"name": "r²SCAN, from cells of slightly less and more volume with the shape and atoms relaxed, at 0 K", "program": "dft", "known_error": "In our tests of r²SCAN on three strongly magnetic metals, the net moment's fall with pressure was within 12% of the measured one in two of them, but three times too small in YFe₂, and in 29 crystals whose d ln m/d ln V was 1 or more, another meta-GGA found no magnetic order in half, and typically differed by a factor of two in the rest."}, "notes": ["r²SCAN can give V, Cr or Mn moments that are too large, or that the real metal lacks, and may then make it far too soft. In one test, on ten metals in which a third or more of the atoms were of those elements and had at least 1 μB, three bulk moduli were 24 to 43% below the measured ones, and the rest within 18%.", "The remaining notes are on the crystal's structure and ground state.", "r²SCAN puts the magnetic metals Cr, Fe and Co too low in energy beside many of their compounds, so one that has been made can seem unstable, most of all where that element is among its competing phases.", "r²SCAN can give a metal moments that are too large, or that the real one lacks, and can choose the wrong order.", "r²SCAN's large moments on Mn made several metals' volumes over 5% too large in our tests."], "caution": "The crystal's structure or ground state is in some doubt; see the notes after the results.", "structure": {"cell": {"a": 3.004, "c": 5.797}, "sites": [["Mn", "1a", 0, 0, 0], ["Mn", "2h", 0.5, 0.5, 0.2652], ["Co", "1b", 0, 0, 0.5]], "relaxed_in": "r²SCAN", "starting_structure": "a guess, made by putting other elements into another crystal's structure, and relaxing or resizing it with learned potentials"}, "values": {"log_moment_slope_with_log_volume": 0.64, "hydrostatic_bulk_modulus_GPa": 109}, "ground_state": {"method": "r²SCAN", "program": "dft", "energy_above_hull_meV_per_atom": 5, "magnetic_order": "ferrimagnetic"}, "notes_on_the_results": {"notes": ["With 2% less and more volume (steps of 0.02 in ln V), and the shape and atoms relaxed, in the same magnetic order, the pressure changes by +2.29 and −2.09 GPa, which is a bulk modulus of 109 GPa. Each 1% of volume changes a by 0.30% and c by 0.39%.", "The integral of the spin density's size, which is 3.26 μB per atom, changes by −1.29% when squeezed and by +1.25% when stretched, so d ln m/d ln V is 0.64. The net moment changes by −0.006 and +0.007 μB per formula unit.", "The remaining notes are on the crystal's structure and ground state.", "The crystal's relaxation moved far from the starting structure.", "The crystal's relaxation began in space group Pmmm with 4 atoms in the primitive cell, and ended within 0.03 Å of the higher symmetry of space group P4/mmm."]}, "run_times": {"this_property": ["r²SCAN relaxation in a fixed cell, 7 runs (4 atoms, 3,872 k-points, spin-polarised): from 9 s (1 step) to 22 s (3 steps) on 16 vCPUs (AMD EPYC), summing to 1.7 min."]}}